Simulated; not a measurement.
{"material": "amorphous Zr₀.₇Lu₀.₃O₁.₈₅ on GaN", "family": "amorphous insulators on GaN and silicon carbide", "design": {"channel": "GaN", "host": "Zr", "guest": "Lu", "share": 0.3, "nitrogen": 0}, "what": "one periodic stack of amorphous Zr₀.₇Lu₀.₃O₁.₈₅ and GaN(0001), with two interfaces", "formula": "Ga120Lu12Zr28H18N120O83", "method": "Quenched from the melt with the learned potential PET-MAD, and partly relaxed in r²SCAN with the channel's inner planes held. The barriers use this stack's line-up, HSE06 edges for the channel, and dielectric-dependent PBE0 edges for the vibrating glass. The channel is two mirrored halves, whose backs are capped with hydrogen and face each other across a gap.", "check_against_measurements": {"summary": "Barriers for holes were compared with 18 photoemission values from three groups, mostly of simple oxides on GaN. A change of insulator within one group's values was 0.63 eV off, against 1.03 eV for predicting no change, but among the metal oxides alone it was hardly better than predicting no change. Barriers for electrons failed the same check (1.6 eV off, no better than no change), and oxynitrides, the interface's own dipole and the other properties are unchecked.", "properties": {"barrier for holes": {"bar": "missed, with an error in a change of 0.63 eV, where 0.5 was allowed and predicting no change gives 1.03", "least_change_taken_as_resolved": "0.65 eV"}}, "failed": {"barrier for electrons": "an error in a change of 1.63 eV, against a bar of 0.50 and 1.60 for predicting no change"}}, "known_limit": "Against 12 measured cases on GaN and SiC, ten of this method's conduction edges were within about 0.8 eV, as often high as low. MgO's was about 3 eV too low, and that of an oxide of Al and Ti 1.5 eV too high. So a change in the barrier for electrons between insulators was no better than predicting none.", "caveats": ["By our own rule, a cell is partly crystallised if its cations' strongest Bragg peak is over half a perfect crystal's. Glassy ones have 0.15 to 0.4 of it, and some lie between.", "The hybrid's gaps of these glasses can miss those of real films by about 2 eV either way. Silica's is 9.9 eV against a measured 8.9 (Afanas'ev and Stesmans, 2000), and MgO's barriers on GaN are 2.3 eV for holes and 0.1 for electrons, against a measured 1.2 and 2.8 (Supardan and colleagues, 2019)."], "against_photoemission": "This very pair wasn't compared. In the check's ZrO₂ on GaN, the insulator's conduction edge over the channel's valence edge is 0.32 eV below one group's measured value, and the barrier for holes is 0.75 eV above one group's measured value. This design may miss by another amount.", "quench_ps": 13.8, "partly_crystallised": false, "strongest_bragg_peak_of_the_cations": 0.205, "barriers_ev": {"electrons": 1.754, "holes": 0.739}, "r2scan_gap_at_one_k_point_ev": 2.291, "largest_force_left_ev_angstrom": 0.067, "structure_from_learned_potential": {"lattice_angstrom": [[9.567, 5.524, 0.0], [-9.567, 5.524, 0.0], [0.0, 0.0, 46.792]], "sites_fractional": [["Ga", 0.0005, 0.5016, 0.6006], ["Ga", 0.1714, 0.8345, 0.5999], ["Ga", 0.0029, 0.0023, 0.5994], ["Ga", 0.1648, 0.3316, 0.6001], ["Ga", 0.3325, 0.6676, 0.6005], ["Ga", 0.3336, 0.1685, 0.5999], ["Ga", 0.4951, 0.4988, 0.5994], ["Ga", 0.6624, 0.835, 0.5983], ["Ga", 0.5022, 0.0016, 0.5999], ["Ga", 0.6655, 0.3344, 0.5988], ["Ga", 0.8338, 0.6661, 0.5923], ["Ga", 0.8338, 0.1706, 0.5985], ["N", 0.168, 0.6677, 0.5858], ["N", 0.3356, 0.0032, 0.5859], ["N", 0.1677, 0.1672, 0.5856], ["N", 0.3308, 0.5011, 0.586], ["N", 0.4961, 0.833, 0.5854], ["N", 0.4992, 0.335, 0.5857], ["N", 0.6655, 0.667, 0.5864], ["N", 0.8336, 0.0005, 0.586], ["N", 0.6663, 0.1684, 0.5853], ["N", 0.8321, 0.4991, 0.585], ["N", 0.0022, 0.8339, 0.5863], ["N", 0.0009, 0.3355, 0.5859], ["Ga", 0.1672, 0.6667, 0.5444], ["Ga", 0.3342, 0.0009, 0.5444], ["Ga", 0.1675, 0.1674, 0.5441], ["Ga", 0.3323, 0.5003, 0.5444], ["Ga", 0.4983, 0.8331, 0.544], ["Ga", 0.4995, 0.333, 0.5441], ["Ga", 0.6647, 0.6665, 0.5434], ["Ga", 0.8337, 0.0004, 0.5442], ["Ga", 0.6662, 0.1663, 0.5439], ["Ga", 0.8335, 0.498, 0.5431], ["Ga", 0.0026, 0.8354, 0.5435], ["Ga", 0.0007, 0.3339, 0.5443], ["N", 0.0, 0.5, 0.5304], ["N", 0.1667, 0.8333, 0.5304], ["N", 0.0, 0.0, 0.5304], ["N", 0.1667, 0.3333, 0.5304], ["N", 0.3333, 0.6667, 0.5304], ["N", 0.3333, 0.1667, 0.5304], ["N", 0.5, 0.5, 0.5304], ["N", 0.6667, 0.8333, 0.5304], ["N", 0.5, 0.0, 0.5304], ["N", 0.6667, 0.3333, 0.5304], ["N", 0.8333, 0.6667, 0.5304], ["N", 0.8333, 0.1667, 0.5304], ["Ga", 0.0, 0.5, 0.4886], ["Ga", 0.1667, 0.8333, 0.4886], ["Ga", 0.0, 0.0, 0.4886], ["Ga", 0.1667, 0.3333, 0.4886], ["Ga", 0.3333, 0.6667, 0.4886], ["Ga", 0.3333, 0.1667, 0.4886], ["Ga", 0.5, 0.5, 0.4886], ["Ga", 0.6667, 0.8333, 0.4886], ["Ga", 0.5, 0.0, 0.4886], ["Ga", 0.6667, 0.3333, 0.4886], ["Ga", 0.8333, 0.6667, 0.4886], ["Ga", 0.8333, 0.1667, 0.4886], ["N", 0.1667, 0.6667, 0.4749], ["N", 0.3333, 1.0, 0.4749], ["N", 0.1667, 0.1667, 0.4749], ["N", 0.3333, 0.5, 0.4749], ["N", 0.5, 0.8333, 0.4749], ["N", 0.5, 0.3333, 0.4749], ["N", 0.6667, 0.6667, 0.4749], ["N", 0.8333, 1.0, 0.4749], ["N", 0.6667, 0.1667, 0.4749], ["N", 0.8333, 0.5, 0.4749], ["N", 0.0, 0.8333, 0.4749], ["N", 1.0, 0.3333, 0.4749], ["Ga", 0.1667, 0.6667, 0.4331], ["Ga", 0.3333, 1.0, 0.4331], ["Ga", 0.1667, 0.1667, 0.4331], ["Ga", 0.3333, 0.5, 0.4331], ["Ga", 0.5, 0.8333, 0.4331], ["Ga", 0.5, 0.3333, 0.4331], ["Ga", 0.6667, 0.6667, 0.4331], ["Ga", 0.8333, 1.0, 0.4331], ["Ga", 0.6667, 0.1667, 0.4331], ["Ga", 0.8333, 0.5, 0.4331], ["Ga", 0.0, 0.8333, 0.4331], ["Ga", 1.0, 0.3333, 0.4331], ["N", 0.0, 0.5, 0.4194], ["N", 0.1667, 0.8333, 0.4194], ["N", 0.0, 0.0, 0.4194], ["N", 0.1667, 0.3333, 0.4194], ["N", 0.3333, 0.6667, 0.4194], ["N", 0.3333, 0.1667, 0.4194], ["N", 0.5, 0.5, 0.4194], ["N", 0.6667, 0.8333, 0.4194], ["N", 0.5, 0.0, 0.4194], ["N", 0.6667, 0.3333, 0.4194], ["N", 0.8333, 0.6667, 0.4194], ["N", 0.8333, 0.1667, 0.4194], ["Ga", 0.0, 0.5, 0.3776], ["Ga", 0.1667, 0.8333, 0.3776], ["Ga", 0.0, 0.0, 0.3776], ["Ga", 0.1667, 0.3333, 0.3776], ["Ga", 0.3333, 0.6667, 0.3776], ["Ga", 0.3333, 0.1667, 0.3776], ["Ga", 0.5, 0.5, 0.3776], ["Ga", 0.6667, 0.8333, 0.3776], ["Ga", 0.5, 0.0, 0.3776], ["Ga", 0.6667, 0.3333, 0.3776], ["Ga", 0.8333, 0.6667, 0.3776], ["Ga", 0.8333, 0.1667, 0.3776], ["N", 0.1667, 0.6667, 0.3639], ["N", 0.3333, 1.0, 0.3639], ["N", 0.1667, 0.1667, 0.3639], ["N", 0.3333, 0.5, 0.3639], ["N", 0.5, 0.8333, 0.3639], ["N", 0.5, 0.3333, 0.3639], ["N", 0.6667, 0.6667, 0.3639], ["N", 0.8333, 1.0, 0.3639], ["N", 0.6667, 0.1667, 0.3639], ["N", 0.8333, 0.5, 0.3639], ["N", 0.0, 0.8333, 0.3639], ["N", 1.0, 0.3333, 0.3639], ["H", 0.3333, 1.0, 0.3421], ["H", 0.1667, 0.1667, 0.3421], ["H", 0.3333, 0.5, 0.3421], ["H", 0.5, 0.8333, 0.3421], ["H", 0.6667, 0.6667, 0.3421], ["H", 0.6667, 0.1667, 0.3421], ["H", 0.8333, 0.5, 0.3421], ["H", 0.0, 0.8333, 0.3421], ["H", 1.0, 0.3333, 0.3421], ["Ga", 0.0013, 0.5027, 0.9976], ["Ga", 0.17, 0.8363, 0.0008], ["Ga", 0.0007, 0.0063, 0.0011], ["Ga", 0.172, 0.3383, 0.9982], ["Ga", 0.3352, 0.6677, 0.0002], ["Ga", 0.3304, 0.165, 0.004], ["Ga", 0.503, 0.5055, 1.0], ["Ga", 0.6702, 0.837, 0.9998], ["Ga", 0.5004, 0.0035, 0.001], ["Ga", 0.667, 0.3353, 0.0003], ["Ga", 0.8396, 0.6713, 0.002], ["Ga", 0.8343, 0.1711, 0.9986], ["N", 0.1665, 0.6662, 0.0133], ["N", 0.3336, 0.9994, 0.0156], ["N", 0.1665, 0.1722, 0.0148], ["N", 0.3355, 0.5024, 0.0137], ["N", 0.503, 0.8359, 0.0132], ["N", 0.5009, 0.3367, 0.0134], ["N", 0.6712, 0.6712, 0.0139], ["N", 0.8327, 0.0044, 0.0138], ["N", 0.6684, 0.1698, 0.0136], ["N", 0.8347, 0.5009, 0.0135], ["N", 0.0049, 0.8404, 0.0139], ["N", 0.0035, 0.3368, 0.0118], ["Ga", 0.1662, 0.6658, 0.0551], ["Ga", 0.3333, 0.9991, 0.0565], ["Ga", 0.1661, 0.168, 0.056], ["Ga", 0.3332, 0.4998, 0.0553], ["Ga", 0.5006, 0.8335, 0.0553], ["Ga", 0.5009, 0.3346, 0.0556], ["Ga", 0.6671, 0.6675, 0.0556], ["Ga", 0.8329, 0.0007, 0.0554], ["Ga", 0.6674, 0.167, 0.0554], ["Ga", 0.834, 0.4998, 0.0554], ["Ga", 0.0012, 0.8347, 0.0557], ["Ga", 0.0009, 0.3339, 0.0543], ["N", 0.0, 0.5, 0.0692], ["N", 0.1667, 0.8333, 0.0692], ["N", 0.0, 0.0, 0.0692], ["N", 0.1667, 0.3333, 0.0692], ["N", 0.3333, 0.6667, 0.0692], ["N", 0.3333, 0.1667, 0.0692], ["N", 0.5, 0.5, 0.0692], ["N", 0.6667, 0.8333, 0.0692], ["N", 0.5, 0.0, 0.0692], ["N", 0.6667, 0.3333, 0.0692], ["N", 0.8333, 0.6667, 0.0692], ["N", 0.8333, 0.1667, 0.0692], ["Ga", 0.0, 0.5, 0.111], ["Ga", 0.1667, 0.8333, 0.111], ["Ga", 0.0, 0.0, 0.111], ["Ga", 0.1667, 0.3333, 0.111], ["Ga", 0.3333, 0.6667, 0.111], ["Ga", 0.3333, 0.1667, 0.111], ["Ga", 0.5, 0.5, 0.111], ["Ga", 0.6667, 0.8333, 0.111], ["Ga", 0.5, 0.0, 0.111], ["Ga", 0.6667, 0.3333, 0.111], ["Ga", 0.8333, 0.6667, 0.111], ["Ga", 0.8333, 0.1667, 0.111], ["N", 0.1667, 0.6667, 0.1247], ["N", 0.3333, 1.0, 0.1247], ["N", 0.1667, 0.1667, 0.1247], ["N", 0.3333, 0.5, 0.1247], ["N", 0.5, 0.8333, 0.1247], ["N", 0.5, 0.3333, 0.1247], ["N", 0.6667, 0.6667, 0.1247], ["N", 0.8333, 1.0, 0.1247], ["N", 0.6667, 0.1667, 0.1247], ["N", 0.8333, 0.5, 0.1247], ["N", 0.0, 0.8333, 0.1247], ["N", 1.0, 0.3333, 0.1247], ["Ga", 0.1667, 0.6667, 0.1665], ["Ga", 0.3333, 1.0, 0.1665], ["Ga", 0.1667, 0.1667, 0.1665], ["Ga", 0.3333, 0.5, 0.1665], ["Ga", 0.5, 0.8333, 0.1665], ["Ga", 0.5, 0.3333, 0.1665], ["Ga", 0.6667, 0.6667, 0.1665], ["Ga", 0.8333, 1.0, 0.1665], ["Ga", 0.6667, 0.1667, 0.1665], ["Ga", 0.8333, 0.5, 0.1665], ["Ga", 0.0, 0.8333, 0.1665], ["Ga", 1.0, 0.3333, 0.1665], ["N", 0.0, 0.5, 0.1802], ["N", 0.1667, 0.8333, 0.1802], ["N", 0.0, 0.0, 0.1802], ["N", 0.1667, 0.3333, 0.1802], ["N", 0.3333, 0.6667, 0.1802], ["N", 0.3333, 0.1667, 0.1802], ["N", 0.5, 0.5, 0.1802], ["N", 0.6667, 0.8333, 0.1802], ["N", 0.5, 0.0, 0.1802], ["N", 0.6667, 0.3333, 0.1802], ["N", 0.8333, 0.6667, 0.1802], ["N", 0.8333, 0.1667, 0.1802], ["Ga", 0.0, 0.5, 0.222], ["Ga", 0.1667, 0.8333, 0.222], ["Ga", 0.0, 0.0, 0.222], ["Ga", 0.1667, 0.3333, 0.222], ["Ga", 0.3333, 0.6667, 0.222], ["Ga", 0.3333, 0.1667, 0.222], ["Ga", 0.5, 0.5, 0.222], ["Ga", 0.6667, 0.8333, 0.222], ["Ga", 0.5, 0.0, 0.222], ["Ga", 0.6667, 0.3333, 0.222], ["Ga", 0.8333, 0.6667, 0.222], ["Ga", 0.8333, 0.1667, 0.222], ["N", 0.1667, 0.6667, 0.2357], ["N", 0.3333, 1.0, 0.2357], ["N", 0.1667, 0.1667, 0.2357], ["N", 0.3333, 0.5, 0.2357], ["N", 0.5, 0.8333, 0.2357], ["N", 0.5, 0.3333, 0.2357], ["N", 0.6667, 0.6667, 0.2357], ["N", 0.8333, 1.0, 0.2357], ["N", 0.6667, 0.1667, 0.2357], ["N", 0.8333, 0.5, 0.2357], ["N", 0.0, 0.8333, 0.2357], ["N", 1.0, 0.3333, 0.2357], ["H", 0.3333, 1.0, 0.2575], ["H", 0.1667, 0.1667, 0.2575], ["H", 0.3333, 0.5, 0.2575], ["H", 0.5, 0.8333, 0.2575], ["H", 0.6667, 0.6667, 0.2575], ["H", 0.6667, 0.1667, 0.2575], ["H", 0.8333, 0.5, 0.2575], ["H", 0.0, 0.8333, 0.2575], ["H", 1.0, 0.3333, 0.2575], ["O", 0.9948, 0.5238, 0.6379], ["O", 0.6859, 0.3695, 0.7891], ["O", 0.5709, 0.0543, 0.851], ["O", 0.9127, 0.1905, 0.7505], ["O", 0.6524, 0.32, 0.9598], ["O", 0.7413, 0.6355, 0.8544], ["Lu", 0.8326, 0.0014, 0.6587], ["O", 0.8216, 0.1675, 0.9589], ["O", 0.3939, 0.7218, 0.9073], ["O", 0.0004, 0.0371, 0.9622], ["Lu", 0.0049, 0.3044, 0.8692], ["O", 0.3056, 0.1351, 0.9652], ["Zr", 0.0226, 0.9712, 0.8816], ["O", 0.1832, 0.0732, 0.8551], ["O", 0.2881, 0.7875, 0.8472], ["Zr", 0.0076, 0.3596, 0.7247], ["Lu", 0.8467, 0.5347, 0.715], ["O", 0.645, 0.8421, 0.637], ["Lu", 0.3602, 0.5184, 0.9288], ["Zr", 0.5189, 0.8304, 0.6703], ["Zr", 0.0168, 0.7667, 0.9302], ["O", 0.3353, 0.6622, 0.6412], ["O", 0.6175, 0.2893, 0.9053], ["O", 0.9448, 0.4708, 0.7452], ["O", 0.8371, 0.5638, 0.9115], ["O", 0.7197, 0.6762, 0.7929], ["O", 0.9783, 0.7159, 0.7506], ["O", 0.3425, 0.6717, 0.9607], ["O", 0.4896, 0.5926, 0.7504], ["Zr", 0.1429, 0.8626, 0.7231], ["O", 0.4413, 0.362, 0.8592], ["O", 0.8576, 0.6833, 0.9623], ["O", 0.338, 0.1699, 0.64], ["O", 0.0819, 0.9856, 0.749], ["O", 0.4569, 0.6423, 0.6905], ["O", 0.4185, 0.4521, 0.8039], ["Zr", 0.6119, 0.4516, 0.88], ["O", 0.7284, 0.3934, 0.8525], ["Lu", 0.7857, 0.0085, 0.7242], ["Zr", 0.6013, 0.4712, 0.7773], ["O", 0.3677, 0.2783, 0.919], ["O", 0.3398, 0.3407, 0.6858], ["O", 0.8147, 0.953, 0.7912], ["Lu", 0.5992, 0.7811, 0.7767], ["O", 0.7651, 0.8155, 0.742], ["Zr", 0.3504, 0.008, 0.664], ["O", 0.1498, 0.4786, 0.6908], ["O", 0.5241, 0.5401, 0.9612], ["O", 0.1694, 0.8181, 0.9611], ["Zr", 0.9114, 0.8301, 0.7716], ["Zr", 0.2753, 0.1103, 0.7696], ["O", 0.0183, 0.1358, 0.9069], ["Lu", 0.1034, 0.6303, 0.7729], ["Zr", 0.3121, 0.423, 0.7682], ["Zr", 0.3011, 0.4833, 0.6657], ["O", 0.0205, 0.7896, 0.8669], ["O", 0.8646, 0.2454, 0.8261], ["Lu", 0.1685, 0.8961, 0.829], ["O", 0.17, 0.3237, 0.6393], ["Lu", 0.1501, 0.1506, 0.67], ["O", 0.4726, 0.0048, 0.9622], ["O", 0.5779, 0.9071, 0.743], ["Zr", 0.6311, 0.1065, 0.8909], ["Zr", 0.5165, 0.3634, 0.665], ["O", 0.1146, 0.274, 0.8353], ["Zr", 0.8354, 0.0271, 0.935], ["Zr", 0.4673, 0.8781, 0.8247], ["Zr", 0.2879, 0.2638, 0.8316], ["Zr", 0.4667, 0.1803, 0.9375], ["Zr", 0.779, 0.8114, 0.8325], ["O", 0.3505, 0.8468, 0.6847], ["O", 0.4104, 0.3134, 0.7556], ["O", 0.8411, 0.3445, 0.6965], ["O", 0.7116, 0.8347, 0.6904], ["O", 0.174, 0.2213, 0.7839], ["O", 0.1598, 0.7231, 0.9115], ["O", 0.6698, 0.0337, 0.6857], ["O", 0.3433, 0.1382, 0.8102], ["O", 0.9674, 0.126, 0.6936], ["O", 0.5381, 0.0288, 0.7944], ["Lu", 0.9581, 0.1715, 0.7971], ["O", 0.1373, 0.9724, 0.9178], ["O", 0.6973, 0.8437, 0.9593], ["O", 0.6944, 0.5433, 0.74], ["O", 0.3484, 0.0336, 0.7379], ["O", 0.1941, 0.001, 0.689], ["O", 0.8226, 0.1712, 0.6378], ["O", 0.0259, 0.5105, 0.8661], ["O", 0.2066, 0.4566, 0.8917], ["O", 0.4761, 0.4865, 0.6384], ["O", 0.9737, 0.4911, 0.9584], ["O", 0.977, 0.8757, 0.8126], ["Zr", 0.2252, 0.6434, 0.881], ["O", 0.5677, 0.5757, 0.9062], ["Zr", 0.9093, 0.5872, 0.8493], ["O", 0.8663, 0.8357, 0.9155], ["Zr", 0.8221, 0.3916, 0.9311], ["O", 0.5214, 0.1912, 0.6822], ["O", 0.3835, 0.751, 0.7877], ["O", 0.8388, 0.264, 0.9009], ["O", 0.1998, 0.8487, 0.6384], ["O", 0.021, 0.7053, 0.695], ["Zr", 0.6225, 0.6528, 0.7138], ["Lu", 0.673, 0.2291, 0.8198], ["Lu", 0.1401, 0.6608, 0.6657], ["O", 0.4401, 0.0193, 0.9106], ["O", 0.6641, 0.5271, 0.6871], ["O", 0.2343, 0.8957, 0.7856], ["O", 0.5894, 0.7963, 0.8257], ["O", 0.015, 0.6462, 0.8137], ["O", 0.8706, 0.9723, 0.8579], ["Zr", 0.7106, 0.2173, 0.6664], ["O", 0.2359, 0.7556, 0.7383], ["O", 0.6612, 0.3391, 0.6382], ["Zr", 0.4101, 0.9103, 0.7586], ["O", 0.512, 0.0068, 0.6396], ["Zr", 0.6999, 0.6798, 0.9384], ["Zr", 0.3446, 0.8283, 0.9376], ["Zr", 0.1766, 0.1686, 0.9375], ["O", 0.2044, 0.345, 0.9583], ["O", 0.0045, 0.0076, 0.6384], ["O", 0.1587, 0.46, 0.7581], ["O", 0.6828, 0.9768, 0.9068]]}, "structure_after_r2scan": {"lattice_angstrom": [[9.567, 5.524, 0.0], [-9.567, 5.524, 0.0], [0.0, 0.0, 46.792]], "sites_fractional": [["Ga", 0.0003, 0.4992, 0.6006], ["Ga", 0.172, 0.8323, 0.6001], ["Ga", 0.0032, 0.0004, 0.5997], ["Ga", 0.1652, 0.3292, 0.6005], ["Ga", 0.333, 0.6649, 0.6008], ["Ga", 0.3337, 0.1658, 0.6003], ["Ga", 0.4957, 0.4963, 0.5998], ["Ga", 0.6626, 0.8332, 0.5986], ["Ga", 0.5029, 0.9999, 0.6002], ["Ga", 0.666, 0.3321, 0.5991], ["Ga", 0.834, 0.6648, 0.593], ["Ga", 0.8342, 0.168, 0.5989], ["N", 0.1684, 0.6654, 0.5859], ["N", 0.3362, 0.0013, 0.5861], ["N", 0.1682, 0.1653, 0.5857], ["N", 0.3314, 0.4987, 0.5862], ["N", 0.4962, 0.8311, 0.5856], ["N", 0.4995, 0.3324, 0.5859], ["N", 0.6654, 0.6652, 0.5864], ["N", 0.834, 0.9985, 0.5861], ["N", 0.6671, 0.1666, 0.5855], ["N", 0.8323, 0.4977, 0.5852], ["N", 0.0029, 0.8323, 0.5863], ["N", 0.0014, 0.333, 0.5861], ["Ga", 0.1675, 0.6665, 0.5446], ["Ga", 0.3343, 0.0008, 0.5446], ["Ga", 0.1676, 0.1674, 0.5444], ["Ga", 0.3323, 0.5, 0.5446], ["Ga", 0.4982, 0.833, 0.5442], ["Ga", 0.4995, 0.3327, 0.5444], ["Ga", 0.6647, 0.6662, 0.5437], ["Ga", 0.8337, 0.0004, 0.5443], ["Ga", 0.6663, 0.1661, 0.5442], ["Ga", 0.8334, 0.4979, 0.5434], ["Ga", 0.0025, 0.8351, 0.5437], ["Ga", 0.0008, 0.3335, 0.5446], ["N", 0.0, 0.5, 0.5304], ["N", 0.1667, 0.8333, 0.5304], ["N", 0.0, 0.0, 0.5304], ["N", 0.1667, 0.3333, 0.5304], ["N", 0.3333, 0.6667, 0.5304], ["N", 0.3333, 0.1667, 0.5304], ["N", 0.5, 0.5, 0.5304], ["N", 0.6667, 0.8333, 0.5304], ["N", 0.5, 0.0, 0.5304], ["N", 0.6667, 0.3333, 0.5304], ["N", 0.8333, 0.6667, 0.5304], ["N", 0.8333, 0.1667, 0.5304], ["Ga", 0.0, 0.5, 0.4886], ["Ga", 0.1667, 0.8333, 0.4886], ["Ga", 0.0, 0.0, 0.4886], ["Ga", 0.1667, 0.3333, 0.4886], ["Ga", 0.3333, 0.6667, 0.4886], ["Ga", 0.3333, 0.1667, 0.4886], ["Ga", 0.5, 0.5, 0.4886], ["Ga", 0.6667, 0.8333, 0.4886], ["Ga", 0.5, 0.0, 0.4886], ["Ga", 0.6667, 0.3333, 0.4886], ["Ga", 0.8333, 0.6667, 0.4886], ["Ga", 0.8333, 0.1667, 0.4886], ["N", 0.1667, 0.6667, 0.4749], ["N", 0.3333, 1.0, 0.4749], ["N", 0.1667, 0.1667, 0.4749], ["N", 0.3333, 0.5, 0.4749], ["N", 0.5, 0.8333, 0.4749], ["N", 0.5, 0.3333, 0.4749], ["N", 0.6667, 0.6667, 0.4749], ["N", 0.8333, 1.0, 0.4749], ["N", 0.6667, 0.1667, 0.4749], ["N", 0.8333, 0.5, 0.4749], ["N", 0.0, 0.8333, 0.4749], ["N", 1.0, 0.3333, 0.4749], ["Ga", 0.1667, 0.6667, 0.4331], ["Ga", 0.3333, 1.0, 0.4331], ["Ga", 0.1667, 0.1667, 0.4331], ["Ga", 0.3333, 0.5, 0.4331], ["Ga", 0.5, 0.8333, 0.4331], ["Ga", 0.5, 0.3333, 0.4331], ["Ga", 0.6667, 0.6667, 0.4331], ["Ga", 0.8333, 1.0, 0.4331], ["Ga", 0.6667, 0.1667, 0.4331], ["Ga", 0.8333, 0.5, 0.4331], ["Ga", 0.0, 0.8333, 0.4331], ["Ga", 1.0, 0.3333, 0.4331], ["N", 0.0, 0.5, 0.4194], ["N", 0.1667, 0.8333, 0.4194], ["N", 0.0, 0.0, 0.4194], ["N", 0.1667, 0.3333, 0.4194], ["N", 0.3333, 0.6667, 0.4194], ["N", 0.3333, 0.1667, 0.4194], ["N", 0.5, 0.5, 0.4194], ["N", 0.6667, 0.8333, 0.4194], ["N", 0.5, 0.0, 0.4194], ["N", 0.6667, 0.3333, 0.4194], ["N", 0.8333, 0.6667, 0.4194], ["N", 0.8333, 0.1667, 0.4194], ["Ga", 0.0, 0.5, 0.3776], ["Ga", 0.1667, 0.8333, 0.3776], ["Ga", 0.0, 0.0, 0.3776], ["Ga", 0.1667, 0.3333, 0.3776], ["Ga", 0.3333, 0.6667, 0.3776], ["Ga", 0.3333, 0.1667, 0.3776], ["Ga", 0.5, 0.5, 0.3776], ["Ga", 0.6667, 0.8333, 0.3776], ["Ga", 0.5, 0.0, 0.3776], ["Ga", 0.6667, 0.3333, 0.3776], ["Ga", 0.8333, 0.6667, 0.3776], ["Ga", 0.8333, 0.1667, 0.3776], ["N", 0.1667, 0.6667, 0.3639], ["N", 0.3333, 1.0, 0.3639], ["N", 0.1667, 0.1667, 0.3639], ["N", 0.3333, 0.5, 0.3639], ["N", 0.5, 0.8333, 0.3639], ["N", 0.5, 0.3333, 0.3639], ["N", 0.6667, 0.6667, 0.3639], ["N", 0.8333, 1.0, 0.3639], ["N", 0.6667, 0.1667, 0.3639], ["N", 0.8333, 0.5, 0.3639], ["N", 0.0, 0.8333, 0.3639], ["N", 1.0, 0.3333, 0.3639], ["H", 0.3333, 1.0, 0.3421], ["H", 0.1667, 0.1667, 0.3421], ["H", 0.3333, 0.5, 0.3421], ["H", 0.5, 0.8333, 0.3421], ["H", 0.6667, 0.6667, 0.3421], ["H", 0.6667, 0.1667, 0.3421], ["H", 0.8333, 0.5, 0.3421], ["H", 0.0, 0.8333, 0.3421], ["H", 1.0, 0.3333, 0.3421], ["Ga", 0.9993, 0.5017, 0.998], ["Ga", 0.168, 0.8339, 0.0001], ["Ga", 0.9972, 0.0048, 0.0003], ["Ga", 0.1708, 0.3354, 0.9978], ["Ga", 0.3326, 0.6643, 0.0005], ["Ga", 0.3282, 0.1624, 0.0039], ["Ga", 0.5022, 0.5053, 1.0], ["Ga", 0.6695, 0.8378, 0.9994], ["Ga", 0.4975, 0.9998, 0.001], ["Ga", 0.6638, 0.3324, 0.0004], ["Ga", 0.8358, 0.6682, 0.0012], ["Ga", 0.8326, 0.171, 0.9996], ["N", 0.1648, 0.6648, 0.0136], ["N", 0.3314, 0.9968, 0.0156], ["N", 0.1639, 0.1691, 0.0145], ["N", 0.3336, 0.4993, 0.0138], ["N", 0.5012, 0.8334, 0.0133], ["N", 0.4984, 0.335, 0.0134], ["N", 0.6704, 0.6717, 0.0139], ["N", 0.8315, 0.0045, 0.014], ["N", 0.6652, 0.1672, 0.014], ["N", 0.8318, 0.4989, 0.0135], ["N", 0.0021, 0.8383, 0.0131], ["N", 0.0033, 0.3363, 0.012], ["Ga", 0.1661, 0.6659, 0.0551], ["Ga", 0.3329, 0.9987, 0.0564], ["Ga", 0.1655, 0.1675, 0.0557], ["Ga", 0.3329, 0.4993, 0.0552], ["Ga", 0.5005, 0.8332, 0.0551], ["Ga", 0.5005, 0.3344, 0.0554], ["Ga", 0.6672, 0.6678, 0.0554], ["Ga", 0.8327, 0.0005, 0.0554], ["Ga", 0.6667, 0.1666, 0.0555], ["Ga", 0.8336, 0.4997, 0.0553], ["Ga", 0.0009, 0.8346, 0.0552], ["Ga", 0.0012, 0.3341, 0.0544], ["N", 0.0, 0.5, 0.0692], ["N", 0.1667, 0.8333, 0.0692], ["N", 0.0, 0.0, 0.0692], ["N", 0.1667, 0.3333, 0.0692], ["N", 0.3333, 0.6667, 0.0692], ["N", 0.3333, 0.1667, 0.0692], ["N", 0.5, 0.5, 0.0692], ["N", 0.6667, 0.8333, 0.0692], ["N", 0.5, 0.0, 0.0692], ["N", 0.6667, 0.3333, 0.0692], ["N", 0.8333, 0.6667, 0.0692], ["N", 0.8333, 0.1667, 0.0692], ["Ga", 0.0, 0.5, 0.111], ["Ga", 0.1667, 0.8333, 0.111], ["Ga", 0.0, 0.0, 0.111], ["Ga", 0.1667, 0.3333, 0.111], ["Ga", 0.3333, 0.6667, 0.111], ["Ga", 0.3333, 0.1667, 0.111], ["Ga", 0.5, 0.5, 0.111], ["Ga", 0.6667, 0.8333, 0.111], ["Ga", 0.5, 0.0, 0.111], ["Ga", 0.6667, 0.3333, 0.111], ["Ga", 0.8333, 0.6667, 0.111], ["Ga", 0.8333, 0.1667, 0.111], ["N", 0.1667, 0.6667, 0.1247], ["N", 0.3333, 1.0, 0.1247], ["N", 0.1667, 0.1667, 0.1247], ["N", 0.3333, 0.5, 0.1247], ["N", 0.5, 0.8333, 0.1247], ["N", 0.5, 0.3333, 0.1247], ["N", 0.6667, 0.6667, 0.1247], ["N", 0.8333, 1.0, 0.1247], ["N", 0.6667, 0.1667, 0.1247], ["N", 0.8333, 0.5, 0.1247], ["N", 0.0, 0.8333, 0.1247], ["N", 1.0, 0.3333, 0.1247], ["Ga", 0.1667, 0.6667, 0.1665], ["Ga", 0.3333, 1.0, 0.1665], ["Ga", 0.1667, 0.1667, 0.1665], ["Ga", 0.3333, 0.5, 0.1665], ["Ga", 0.5, 0.8333, 0.1665], ["Ga", 0.5, 0.3333, 0.1665], ["Ga", 0.6667, 0.6667, 0.1665], ["Ga", 0.8333, 1.0, 0.1665], ["Ga", 0.6667, 0.1667, 0.1665], ["Ga", 0.8333, 0.5, 0.1665], ["Ga", 0.0, 0.8333, 0.1665], ["Ga", 1.0, 0.3333, 0.1665], ["N", 0.0, 0.5, 0.1802], ["N", 0.1667, 0.8333, 0.1802], ["N", 0.0, 0.0, 0.1802], ["N", 0.1667, 0.3333, 0.1802], ["N", 0.3333, 0.6667, 0.1802], ["N", 0.3333, 0.1667, 0.1802], ["N", 0.5, 0.5, 0.1802], ["N", 0.6667, 0.8333, 0.1802], ["N", 0.5, 0.0, 0.1802], ["N", 0.6667, 0.3333, 0.1802], ["N", 0.8333, 0.6667, 0.1802], ["N", 0.8333, 0.1667, 0.1802], ["Ga", 0.0, 0.5, 0.222], ["Ga", 0.1667, 0.8333, 0.222], ["Ga", 0.0, 0.0, 0.222], ["Ga", 0.1667, 0.3333, 0.222], ["Ga", 0.3333, 0.6667, 0.222], ["Ga", 0.3333, 0.1667, 0.222], ["Ga", 0.5, 0.5, 0.222], ["Ga", 0.6667, 0.8333, 0.222], ["Ga", 0.5, 0.0, 0.222], ["Ga", 0.6667, 0.3333, 0.222], ["Ga", 0.8333, 0.6667, 0.222], ["Ga", 0.8333, 0.1667, 0.222], ["N", 0.1667, 0.6667, 0.2357], ["N", 0.3333, 1.0, 0.2357], ["N", 0.1667, 0.1667, 0.2357], ["N", 0.3333, 0.5, 0.2357], ["N", 0.5, 0.8333, 0.2357], ["N", 0.5, 0.3333, 0.2357], ["N", 0.6667, 0.6667, 0.2357], ["N", 0.8333, 1.0, 0.2357], ["N", 0.6667, 0.1667, 0.2357], ["N", 0.8333, 0.5, 0.2357], ["N", 0.0, 0.8333, 0.2357], ["N", 1.0, 0.3333, 0.2357], ["H", 0.3333, 1.0, 0.2575], ["H", 0.1667, 0.1667, 0.2575], ["H", 0.3333, 0.5, 0.2575], ["H", 0.5, 0.8333, 0.2575], ["H", 0.6667, 0.6667, 0.2575], ["H", 0.6667, 0.1667, 0.2575], ["H", 0.8333, 0.5, 0.2575], ["H", 0.0, 0.8333, 0.2575], ["H", 1.0, 0.3333, 0.2575], ["O", 0.9934, 0.5146, 0.6381], ["O", 0.684, 0.3469, 0.7894], ["O", 0.5655, 0.033, 0.8515], ["O", 0.9156, 0.1742, 0.7515], ["O", 0.645, 0.3083, 0.9605], ["O", 0.7434, 0.6154, 0.8547], ["Lu", 0.8343, 0.9931, 0.6594], ["O", 0.8215, 0.1809, 0.9599], ["O", 0.3911, 0.7054, 0.908], ["O", 0.9909, 0.0399, 0.9617], ["Lu", 0.0068, 0.2816, 0.87], ["O", 0.3008, 0.1227, 0.9656], ["Zr", 0.0251, 0.9514, 0.8819], ["O", 0.188, 0.0554, 0.8559], ["O", 0.2882, 0.7668, 0.8477], ["Zr", 0.0093, 0.3402, 0.724], ["Lu", 0.8521, 0.5217, 0.7151], ["O", 0.6469, 0.8365, 0.6373], ["Lu", 0.3605, 0.503, 0.9288], ["Zr", 0.5207, 0.8212, 0.671], ["Zr", 0.0054, 0.7381, 0.9298], ["O", 0.3368, 0.6553, 0.6415], ["O", 0.6191, 0.2708, 0.9063], ["O", 0.9486, 0.4531, 0.7447], ["O", 0.8442, 0.5386, 0.9103], ["O", 0.7223, 0.6563, 0.7933], ["O", 0.985, 0.6983, 0.7506], ["O", 0.3367, 0.6602, 0.9613], ["O", 0.4931, 0.5742, 0.7507], ["Zr", 0.1492, 0.8489, 0.7233], ["O", 0.4461, 0.3463, 0.8604], ["O", 0.8446, 0.6751, 0.9614], ["O", 0.3383, 0.1623, 0.6402], ["O", 0.0867, 0.9664, 0.7499], ["O", 0.4608, 0.6344, 0.6909], ["O", 0.4233, 0.4337, 0.8042], ["Zr", 0.6181, 0.4407, 0.8809], ["O", 0.7292, 0.3718, 0.8534], ["Lu", 0.7864, 0.9941, 0.7253], ["Zr", 0.6035, 0.4518, 0.7772], ["O", 0.3675, 0.2703, 0.9202], ["O", 0.3413, 0.3328, 0.6861], ["O", 0.8178, 0.932, 0.7922], ["Lu", 0.6015, 0.7621, 0.7774], ["O", 0.7699, 0.8013, 0.7424], ["Zr", 0.3513, 0.0002, 0.6641], ["O", 0.1517, 0.4712, 0.6905], ["O", 0.5259, 0.5434, 0.9616], ["O", 0.164, 0.8041, 0.961], ["Zr", 0.9141, 0.8083, 0.7719], ["Zr", 0.2785, 0.0911, 0.7705], ["O", 0.0189, 0.1247, 0.9058], ["Lu", 0.1081, 0.6104, 0.7725], ["Zr", 0.3148, 0.4027, 0.7685], ["Zr", 0.3038, 0.4761, 0.6661], ["O", 0.0225, 0.771, 0.8667], ["O", 0.8652, 0.2204, 0.8275], ["Lu", 0.1729, 0.8787, 0.8296], ["O", 0.1728, 0.3172, 0.6396], ["Lu", 0.1539, 0.1433, 0.6703], ["O", 0.468, 0.9939, 0.9623], ["O", 0.5808, 0.8888, 0.7435], ["Zr", 0.622, 0.0859, 0.8911], ["Zr", 0.519, 0.3557, 0.6652], ["O", 0.1199, 0.2567, 0.8361], ["Zr", 0.8393, 0.0496, 0.9335], ["Zr", 0.4674, 0.8558, 0.825], ["Zr", 0.294, 0.2469, 0.8326], ["Zr", 0.4622, 0.1663, 0.9377], ["Zr", 0.7822, 0.7919, 0.8326], ["O", 0.352, 0.8391, 0.6849], ["O", 0.4126, 0.294, 0.7559], ["O", 0.8413, 0.33, 0.6964], ["O", 0.7161, 0.8255, 0.6908], ["O", 0.1781, 0.2027, 0.7849], ["O", 0.1579, 0.7059, 0.9115], ["O", 0.6711, 0.0236, 0.6863], ["O", 0.3485, 0.1208, 0.811], ["O", 0.9728, 0.1245, 0.6942], ["O", 0.5426, 0.0076, 0.7949], ["Lu", 0.9612, 0.1505, 0.7978], ["O", 0.1326, 0.9577, 0.9192], ["O", 0.7014, 0.8567, 0.9594], ["O", 0.7004, 0.5309, 0.7404], ["O", 0.3543, 0.0178, 0.7388], ["O", 0.1978, 0.9938, 0.6898], ["O", 0.8232, 0.1621, 0.638], ["O", 0.0245, 0.4867, 0.8672], ["O", 0.2073, 0.4378, 0.8925], ["O", 0.4789, 0.4798, 0.6387], ["O", 0.9676, 0.4924, 0.9591], ["O", 0.9813, 0.8558, 0.8127], ["Zr", 0.2239, 0.6236, 0.8814], ["O", 0.5704, 0.5643, 0.9069], ["Zr", 0.9118, 0.5654, 0.8497], ["O", 0.8678, 0.81, 0.9136], ["Zr", 0.8179, 0.3691, 0.9328], ["O", 0.5213, 0.183, 0.6823], ["O", 0.3856, 0.731, 0.7881], ["O", 0.8366, 0.2282, 0.9046], ["O", 0.2011, 0.8404, 0.6385], ["O", 0.0248, 0.6946, 0.6949], ["Zr", 0.6265, 0.6413, 0.7143], ["Lu", 0.6747, 0.2085, 0.8205], ["Lu", 0.142, 0.651, 0.6654], ["O", 0.4326, 0.0042, 0.9104], ["O", 0.6676, 0.5174, 0.6872], ["O", 0.2399, 0.8776, 0.7863], ["O", 0.5922, 0.777, 0.8265], ["O", 0.0161, 0.6205, 0.8139], ["O", 0.872, 0.9514, 0.8585], ["Zr", 0.7091, 0.2061, 0.6665], ["O", 0.2406, 0.74, 0.7384], ["O", 0.6617, 0.3313, 0.6384], ["Zr", 0.4136, 0.8928, 0.7592], ["O", 0.5149, 0.0039, 0.6397], ["Zr", 0.6963, 0.6921, 0.938], ["Zr", 0.3387, 0.8134, 0.9376], ["Zr", 0.1736, 0.1542, 0.9371], ["O", 0.2026, 0.3339, 0.9583], ["O", 0.0063, 0.0019, 0.6387], ["O", 0.162, 0.4388, 0.7571], ["O", 0.6709, 0.9556, 0.9087]]}, "definitions": "The barrier for holes is the channel's valence edge less the insulator's, and that for electrons is the insulator's conduction edge less the channel's. By our own rule, the glass's valence edge passes over one filled level for every 20 anions, which in oxides usually puts it 0.2 to 0.7 eV under the highest, and with nitrogen can put it further. Its conduction edge passes over up to as many empty levels that are spread over fewer than ten atoms.", "run_times": ["r²SCAN and HSE06 on the channel's crystal (4 atoms): 11 s on 16 vCPUs (Intel Xeon).", "melt, quench and vibrations of the glass with PET-MAD, 6 runs (97 atoms): 1,936 to 2,027 s each on 4 vCPUs (AMD EPYC).", "r²SCAN relaxation of the glass in the DFT code, 6 runs (97 atoms): 131 to 505 s each on 16 vCPUs (AMD EPYC, Intel Xeon).", "levels of the glass in the DFT code, once with HSE06 and twice with dielectric-dependent PBE0, 6 runs (97 atoms): 249 to 552 s each on 16 vCPUs (AMD EPYC, Intel Xeon).", "melt and quench of the insulator on the channel with PET-MAD, 10 runs (291 atoms): 719 to 1,577 s each on 16 vCPUs (AMD EPYC, Intel Xeon).", "r²SCAN relaxation of the stack in the DFT code, 10 runs (381 atoms): 461 to 874 s each on 16 vCPUs (AMD EPYC, Intel Xeon)."]}